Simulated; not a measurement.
{"formula": "BaLaON", "space_group": "Pca2_1", "property": "band gap under pressure", "method": {"name": "r²SCAN, from cells of slightly less and more volume with the shape and atoms relaxed, at 0 K", "program": "dft", "known_error": "In our tests of r²SCAN on nine mostly stiff crystals without moments, the gap's dE/d ln V was on average 1.0 eV from the measured one and its dE/dP 7 meV per GPa, though a soft crystal's error per GPa can be many times that."}, "notes": ["The remaining notes are on the crystal's structure and ground state.", "The gap in r²SCAN is typically 20 to 30% too narrow, by our tests."], "caution": "Some of these results are doubtful; see the notes after them.", "structure": {"cell": {"a": 7.524, "b": 8.709, "c": 5.713}, "sites": [["Ba", "4a", 0.084, 0.1315, 0], ["La", "4a", 0.0858, 0.6177, -0.0078], ["O", "4a", 0.068, 0.1403, 0.5288], ["N", "4a", 0.095, 0.6073, 0.5669]], "relaxed_in": "r²SCAN", "starting_structure": "a calculated one from the Open Quantum Materials Database"}, "values": {"gap_slope_with_pressure_meV_per_GPa": 18.1, "gap_slope_with_log_volume_eV": -1.06, "least_direct_gap_slope_with_log_volume_eV": null, "hydrostatic_bulk_modulus_GPa": 58.6}, "ground_state": {"method": "r²SCAN", "program": "dft", "energy_above_hull_meV_per_atom": 52, "band_gap_eV": 1.4, "magnetic_order": "none"}, "notes_on_the_results": {"notes": ["With 2% less and more volume (steps of 0.02 in ln V), and the shape and atoms relaxed, the pressure changes by +1.31 and −1.04 GPa, which is a bulk modulus of 58.6 GPa. Each 1% of volume changes a by −0.08%, b by 0.08% and c by 1.00%.", "The r²SCAN gap changes by +18 meV when squeezed and by −25 meV when stretched, so dE/d ln V is −1.06 eV and dE/dP is 18.1 meV per GPa.", "The least direct gap changes by +20 meV when squeezed and by −29 meV when stretched. Those make no single slope. The squeezed side alone gives a dE/d ln V of −1.02 eV and the stretched side −1.44, and neither counts as a result."]}, "run_times": {"this_property": ["r²SCAN relaxation in a fixed cell, 8 runs (16 atoms, 120 k-points): from 29 s (4 steps) to 60 s (5 steps) on 16 vCPUs (AMD EPYC), summing to 5.3 min.", "r²SCAN single point with band energies, 3 runs (16 atoms, 24 k-points, bands at 29 k-points): 36 to 38 s each on 4 vCPUs (AMD EPYC), summing to 1.9 min.", "Together these used 92 vCPU-minutes."]}}